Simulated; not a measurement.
{"formula": "Ti6MoGa", "space_group": "P-6m2", "property": "optical response and colour of a metal", "method": {"name": "r²SCAN", "program": "dft", "known_error": "In our tests on 21 metals, its reflectance near 633 nm missed the measured one by 4 percentage points in the median, but by 19 to 28 in copper, TiN and AuAl₂, and in an earlier test by 38 in VN."}, "notes": ["The spectrum is that of independent particles, without local fields or spin–orbit coupling. The free electrons' damping isn't calculated, but taken as 0.1 eV. The transitions between bands are smeared by 0.1 eV, and their lifetimes, which would smooth peaks and dips, are left out.", "A reflectance is a flat surface's at normal incidence, and the colour is that of its mirror reflection in daylight. They and ε are means over polarisations. The film is free-standing and has that mean ε, and the sunlight is AM1.5G. The sphere is far smaller than the wavelength, and a value for a range is a mean over photon energy.", "The lowest plasmon is taken as the first energy at which ε₁ rises through zero with an ε₂ under 2, or under 5 if that zero is sharp. The strongest peak of energy loss can lie far higher. Over 8 eV ε₁ often grazes zero, so the plasmon can be many eV wide, and another zero could have counted. Its energy hasn't been tested against measurement."], "values": {"unscreened_plasma_energy_of_free_electrons_eV": 3.06, "least_unscreened_plasma_energy_over_polarisations_eV": 2.52, "polarisation_of_plasmon_and_onset": "across c", "lowest_plasmon_eV": 17.78, "interband_onset_eV": null, "reflectance_percent": {"450 nm": 54, "550 nm": 59, "633 nm": 61, "650 nm": 62}, "permittivity_at_633_nm": {"ε1": -5.3, "ε2": 25}, "interband_ε2": {"0.5 eV": 69, "0.75 eV": 58, "1 eV": 55, "1.25 eV": 54, "1.5 eV": 36, "2 eV": 24, "3 eV": 18, "5 eV": 7.6}, "plasmonic_quality_−ε1/ε2_at_633_nm": 0.21, "colour_CIELAB": {"L*": 81, "a*": 1, "b*": 5, "C*": 5}, "sunlight_absorbed_by_an_opaque_piece_percent": 37, "daylight_through_a_10_nm_film_percent": 21, "width_of_hyperbolic_range_eV": 0.0, "absorption_of_a_small_sphere_in_water_um2_per_um3": {"400 to 700 nm": 13, "700 to 1350 nm": 3.6}, "mean_interband_ε2_from_800_to_2500_nm": 54}, "structure": {"cell": {"a": 5.739, "c": 4.645}, "sites": [["Ti", "3j", 0.4962, 0.5038, 0], ["Ti", "3k", 0.8376, 0.1624, 0.5], ["Mo", "1a", 0, 0, 0], ["Ga", "1d", "1/3", "2/3", 0.5]], "relaxed_in": "r²SCAN", "starting_structure": "a calculated one from the Open Quantum Materials Database"}, "ground_state": {"method": "r²SCAN", "program": "dft", "energy_above_hull_meV_per_atom": 130, "magnetic_order": "none"}, "notes_on_the_results": {"notes": ["The free electrons' plasma energy is 3.06 eV (3.3 across c and 2.5 along c). The plasmon is given for light polarised across c, where the crystal conducts best. That polarisation's ε₁ first rises through zero at 0.51 eV, but with an ε₂ of 80 that is too damped to count as a plasmon. The lowest zero that is sharp, or has little loss, is the plasmon at 17.78 eV.", "For light polarised across c, the ε₂ of the transitions between bands is already over 1 at 0.3 eV, the lowest energy that is looked at, so no onset is given. A clear window, in which it stays under 1 just above the plasmon, is looked for only where the plasmon lies under 5 eV.", "At 633 nm, depending on the polarisation, it reflects 58% across c and 67% along c, a contrast of 9 points.", "The absorption of a small sphere of it in water has no strong, clear peak between 0.5 and 5 eV, but rises to 67 μm² per μm³ by 5 eV. The sphere's plasmon needs ε₁ near −3.5 and a small ε₂.", "From 2.63 eV to 2.82 eV, ε₁ is negative for one polarisation and positive for another, and that is the widest of several such stretches. But to count as hyperbolic it has to be larger in size than ε₂ in both, and no such range is 0.05 eV wide. Within that stretch it comes nearest at 2.72 eV, where ε is −1.3 + 20i across c and 1.1 + 16i along c."]}, "run_times": {"this_property": ["r²SCAN single point with independent-particle optics (8 atoms, 640 k-points, 127 bands, k·p interpolation between the k-points): 84 s on 4 vCPUs (Intel Xeon)."]}}